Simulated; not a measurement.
{"formula": "TcCl3", "space_group": "C2/m", "property": "orbital make-up of the electronic states", "method": {"name": "r²SCAN+rVV10, with Löwdin's projections of the states", "program": "our DFT code", "known_error": "In our tests on 61 crystals, our DFT code and VASP agreed within 0.05 eV on a centre and 1 point on a share nine times in ten, but another choice of orbitals often changes a share by 10 to 60% of itself, and typically moves a centre by 0.1 eV, or by 0.3 for an early metal's d and 0.7 for a metal's p."}, "notes": ["Our DFT code projects the states on free atoms' orbitals, made orthogonal by Löwdin's method, and our own script averages over energy, so counts and shares are approximate.", "A shell's centre is the mean energy of the middle 80% of its filled states, over all its element's atoms, and its marks are the means around their 10% and 90% points. Its count includes its share of the bonds, so a formally empty shell has one too.", "Energies are from the valence-band top, and states are counted down to −12 eV, or −17 for Cl 3p. A shell may have gaps between its marks, so its centre is a mean and needn't be a level. Weight in a distant band can pull a mark far out, and the centre too.", "The shares of the highest filled and the lowest empty state are means over any states that are degenerate with them. Those within 0.3 eV can differ, since a flatter band nearby can outweigh that state.", "The rest of the states lies in shells that aren't named, such as most elements' outer s, or in no orbital, as between the atoms. Most metals' empty p shells aren't projected on, so their neighbours' counts and shares take in part of that weight.", "The remaining notes are on the crystal's structure and ground state.", "A real form can lie above another if it is made at high pressure or temperature. DFT can also misrank two forms, as r²SCAN puts rutile above anatase, and hcp Co above bcc.", "Without a U, the gap in r²SCAN+rVV10 of a compound with moments on an open d shell can be several times too narrow.", "r²SCAN+rVV10 can choose the wrong magnetic order, or give one to a crystal that really has none."], "caution": "The crystal's structure or ground state is in some doubt; see the notes after the results.", "values": {"filled_shells": {"Tc 4d": {"electrons_per_atom": 5.6, "centre_eV": -2.93, "lower_mark_eV": -6.2, "upper_mark_eV": -0.3}, "Cl 3p": {"electrons_per_atom": 5.3, "centre_eV": -4.42, "lower_mark_eV": -6.3, "upper_mark_eV": -2.4}}, "shares_within_0.3_eV_of_the_valence_band_top_percent": {"Tc 4d": 80, "Cl 3p": 18, "the rest": 2}, "shares_within_0.3_eV_of_the_conduction_band_bottom_percent": {"Tc 4d": 75, "Cl 3p": 23, "the rest": 2}, "shares_of_the_highest_filled_state_percent": {"Tc 4d": 83, "Cl 3p": 15, "the rest": 2}, "shares_of_the_lowest_empty_state_percent": {"Tc 4d": 75, "Cl 3p": 21, "the rest": 3}}, "structure": {"cell": {"a": 6.027, "b": 9.573, "c": 6.208, "beta": 107.9}, "sites": [["Tc", "4g", 0, 0.1408, 0], ["Cl", "4i", 0.249, 0, 0.2695], ["Cl", "8j", 0.2349, 0.3306, 0.2201]], "relaxed_in": "r²SCAN+rVV10", "starting_structure": "a measured one from the Crystallography Open Database"}, "ground_state": {"method": "r²SCAN+rVV10", "program": "our DFT code", "energy_above_hull_meV_per_atom": 18, "magnetic_order": "antiferromagnetic", "kind_of_order_is_decided_in_this_method": false}, "notes_on_the_results": {"notes": ["The remaining notes are on the crystal's structure and ground state.", "The crystal lies 18 meV per atom above another structure of this formula, a measured one (COD 4103494) in space group R-3m.", "The magnetic order is undecided, since the lowest states are too close to rank with confidence."]}, "run_times": {"this_property": ["Our DFT code, r²SCAN+rVV10 single point with density of states (16 atoms, 108 k-points, 605-point k-mesh for the density of states, spin-polarised): 61 s on 16 vCPUs (AMD EPYC)."]}}